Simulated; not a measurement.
{"formula": "Fe2TiO4", "space_group": "Imma", "property": "relaxed structure and ground state", "method": {"name": "BLYP", "program": "dft", "in_general": "The crystal is relaxed with density functional theory in a plane-wave PAW code, using BLYP, a GGA functional, with spin. DFT starts from a learned potential's guess (PET-MAD or PET-OMat) where that lies near the starting structure, and from the starting structure too where the guess goes far. A few collinear magnetic orders are tried wherever a moment survives, and the relaxation keeps the starting symmetry unless such an order lowers it. All this is at 0 K, for perfectly ordered crystals, without zero-point energy, spin–orbit coupling, a Hubbard U or long-range dispersion forces.", "caveats": ["The ground state's runs didn't search the filling of the open d or f shell, so a state of lower energy, perhaps with a gap, may have been missed.", "The real crystal is a cubic inverse spinel, with Ti and Fe mixed on the octahedral sites. This is an ordered model of it, in Imma, whose a and b axes lie at 45° to the cube's."]}, "structure": {"cell": {"a": 5.955, "b": 6.076, "c": 8.663}, "sites": [["Fe", "4c", 0.25, 0.25, 0.25], ["Fe", "4e", 0, 0.25, 0.6358], ["Ti", "4a", 0, 0, 0], ["O", "8h", 0, 0.0089, 0.2327], ["O", "8i", 0.2304, 0.25, 0.0024]], "relaxed_in": "BLYP", "starting_structure": "a guess, made by putting its elements into the structure of NiFe2O4 from the Materials Project", "before_relaxation": {"space_group": "Imma", "cell": {"a": 6.054, "b": 6.057, "c": 8.507}, "sites": [["Fe", "4c", 0.25, 0.25, 0.25], ["Fe", "4e", 0, 0.25, 0.6225], ["Ti", "4a", 0, 0, 0], ["O", "8h", 0, 0.0135, 0.2477], ["O", "8i", 0.2404, 0.25, 0.0084]]}}, "values": {"volume_Å3_per_atom": 11.2, "density_g_per_cm3": 4.74, "formation_energy_eV_per_atom": -1.968, "band_gap_eV": 0.0, "magnetic_order": "ferrimagnetic", "net_spin_moment_μB_per_formula_unit": 0.07, "largest_atomic_spin_moment_μB": 3.23}, "notes_on_the_results": {"notes": ["Relaxed Fe₂TiO₄: space group Imma, 14 atoms in the primitive cell, 11.20 Å³ per atom, 4.74 g/cm³", "Neighbours: Fe1 has 6 O (4 at 2.09 and 2 at 2.15 Å) [FeO₆ octahedron, angles 84 to 96°]. Fe2 has 4 O (2 at 1.94 and 2 at 2.00 Å) [FeO₄ tetrahedron]. Ti has 6 O (2 at 2.02 and 4 at 2.05 Å) [TiO₆ octahedron, angles 84 to 96°]. O1 has 3 Fe (1 at 1.94 and 2 at 2.09 Å) and 1 Ti at 2.02 Å. O2 has 2 Fe at 2.00 and 2.15 Å and 2 Ti at 2.05 Å. The shortest Fe–Fe distance is 2.98 Å, Fe–Ti 3.04 Å and Ti–Ti 3.04 Å.", "DFT ends in this structure both from the starting structure and from a learned potential's guess.", "Formation energy: −1.968 eV per atom, from ferromagnetic bcc Fe (space group Im-3m), hcp Ti (space group P6_3/mmc) and O₂ molecules.", "Magnetism: ferrimagnetic, with a net moment of 0.07 μB per formula unit (μ₀M = 0.011 T). Spins are parallel out to 2.98 Å, and opposed in all of the Fe1–Fe2 pairs at 3.52 Å and in none of the Fe2–Fe2 pairs at 3.58 Å. The moments within atomic spheres, whose radii are about 0.4 of each atom's shortest bond and so grow with it, are Fe1 −3.23, Fe2 3.14, Ti −0.04 μB.", "This is the lowest state found from 14 collinear starts. On the structure relaxed from parallel spins, rougher runs with fewer k-points give the states these energies in meV per Fe, by the share of pairs that are opposed: this order (none of Fe1–Fe1 at 3.01 Å, all of Fe1–Fe2 at 3.54 Å and all at 3.66 Å), −52; none of Fe1–Fe1 at 3.01 Å, all of Fe1–Fe2 at 3.54 Å and none at 3.66 Å, −35; none of Fe1–Fe1 at 3.01 Å, half of Fe1–Fe2 at 3.54 Å and all at 3.66 Å, −31; all of Fe1–Fe1 at 3.01 Å, half of Fe1–Fe2 at 3.54 Å and half at 3.66 Å, −10.9; parallel, 0. With each relaxed and with the full k-points, this state lies 70 meV per Fe below parallel spins. The list leaves out further states, from −27 up.", "Band gap (BLYP): none, so it is a metal. The density of states at the Fermi level, averaged over about 0.1 eV, is 1.08 per eV per atom. Its spin polarisation is 14%, in favour of the minority spin."]}, "run_times": {"this_calculation": ["The learned potential PET-OMat, first guess at the structure, which DFT may not use (14 atoms): 14 s on 4 vCPUs (AMD EPYC).", "BLYP single point, 12 runs: from 11 s (14 atoms, 5×5×5 k-mesh, light settings) to 1.8 min (28 atoms, 64 k-points, spin-polarised, light settings) on 4 vCPUs (Intel Xeon), summing to 10 min.", "BLYP single point, 7 runs (spin-polarised): from 18 s to 4.4 min (both of those: 28 atoms, 64 k-points, light settings) on 16 vCPUs (Intel Xeon), summing to 7.6 min.", "BLYP relaxation, 4 runs (spin-polarised): from 42 s (14 atoms, 6×6×6 k-mesh, 7 steps) to 9.3 min (28 atoms, 108 k-points, 7 steps) on 16 vCPUs (Intel Xeon), summing to 12 min.", "BLYP single point with band energies (14 atoms, 576 k-points, bands at 244 k-points, spin-polarised): 37 s on 16 vCPUs (Intel Xeon).", "Together these used 6.2 vCPU-hours."]}}